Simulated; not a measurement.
{"formula": "CsNaHgCl4", "space_group": "P2_1/m", "property": "Bader charges", "method": {"name": "r²SCAN+rVV10, with Bader's analysis of the density", "program": "our DFT code", "known_error": "In our tests on over 100 crystals, our DFT code's and VASP's mean charges of an element differed by 0.01 e in the median, and by about 0.3 e at most, in perchlorates, where our DFT code's match a calculation with all the electrons."}, "notes": ["Sites are numbered by element in the order of the structure's list, and are given only where an element's atoms differ by 0.05 e or more.", "A Bader charge is not an oxidation state: in a salt it's usually smaller, and in an alloy it also counts how the atoms share the space.", "Our own script averages the atoms' charges, and gives any maximum of the density on a bond between two like atoms of a non-metal or metalloid to those atoms.", "The values leave out spin–orbit coupling.", "The remaining notes are on the crystal's structure and ground state.", "The gap of a halide in r²SCAN+rVV10 is typically 25 to 35% too narrow, by our tests."], "structure": {"cell": {"a": 6.581, "b": 7.22, "c": 9.283, "beta": 105.16}, "sites": [["Cs", "2e", 0.2262, 0.25, 0.0526], ["Na", "2e", 0.1363, 0.25, 0.5081], ["Hg", "2e", 0.7337, 0.25, 0.6737], ["Cl", "2e", 0.5041, 0.25, 0.4234], ["Cl", "2e", 0.6673, 0.25, 0.9213], ["Cl", "4f", 0.0332, 0.003, 0.7089]], "relaxed_in": "r²SCAN+rVV10", "starting_structure": "a calculated one from the Alexandria database"}, "values": {"mean_charges_e": {"Cs": 0.88, "Na": 0.88, "Hg": 0.84, "Cl": -0.65}, "charges_of_unlike_sites_e": {"Cl1": -0.59, "Cl2": -0.61, "Cl3": -0.7}, "mean_basin_volumes_Å3": {"Cs": 37.4, "Na": 9.8, "Hg": 24.4, "Cl": 34.5}}, "ground_state": {"method": "r²SCAN+rVV10", "program": "our DFT code", "energy_above_hull_meV_per_atom": 64, "magnetic_order": "none"}, "run_times": {"this_property": ["Our DFT code, r²SCAN+rVV10 single point with Bader charges (14 atoms, 90 k-points): 14 s on 16 vCPUs (Intel Xeon)."]}}